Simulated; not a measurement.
{"material": "amorphous Sb₄₃Si₂₀Te₃₇", "nominal_atomic_percent": {"Sb": 43.0, "Si": 20.0, "Te": 37.0}, "how_its_cells_were_made": "A learned potential (a NEP) cooled 6 melts of about 100 atoms (starting temperature 1200 K) at 0.7 K/ps, under 0.3 GPa, and another, PET-MAD, annealed them. VASP, in r²SCAN+rVV10 without spin, then relaxed each glass's atoms and volume at 0 K. The melts were cooled under a load, which was chosen to bring six trial glasses near their measured densities. So fast a quench leaves more disorder than a real glass has, and the composition may really crystallise or unmix.", "cell": "Number 3 of 6. One cell's values scatter about the glass's.", "atoms_in_the_cell": {"Sb": 42, "Si": 20, "Te": 36}, "structure": {"method": "A learned potential's quench, last relaxed in r²SCAN+rVV10 by our DFT code.", "cubic_cell_side_angstrom": 14.897, "positions_angstrom": {"Sb": [[1.59, 4.4, 2.72], [12.83, 11.4, 7.92], [6.9, 8.68, 11.23], [6.27, 10.67, 0.88], [11.82, 0.24, 9.35], [7.57, 1.3, 8.31], [7.79, 12.06, 8.81], [9.08, 10.59, 3.2], [10.34, 7.37, 13.69], [10.95, 9.72, 9.46], [5.18, 7.58, 13.28], [7.38, 5.62, 8.4], [11.31, 11.85, 1.84], [6.95, 1.25, 0.83], [10.39, 8.23, 2.21], [2.52, 0.34, 14.84], [13.09, 2.41, 7.78], [4.09, 10.22, 13.82], [2.41, 2.23, 12.64], [13.29, 6.3, 1.2], [5.82, 11.31, 11.74], [7.21, 7.19, 4.55], [7.16, 7.96, 0.45], [12.37, 8.81, 4.31], [12.88, 8.27, 12.67], [3.77, 12.0, 9.8], [13.77, 11.21, 3.25], [10.32, 10.66, 5.84], [14.66, 12.12, 13.86], [14.48, 9.41, 6.57], [11.16, 6.7, 6.46], [1.12, 5.76, 0.24], [12.16, 3.77, 3.57], [4.08, 4.12, 14.15], [14.58, 11.64, 10.37], [2.82, 6.17, 10.74], [0.7, 5.5, 8.83], [5.66, 5.23, 6.12], [6.21, 3.38, 9.85], [14.47, 2.33, 2.43], [9.51, 4.3, 6.98], [14.59, 7.08, 3.72]], "Si": [[3.5, 0.98, 8.93], [14.49, 7.86, 8.65], [2.77, 11.98, 5.32], [13.06, 13.92, 12.83], [12.18, 7.53, 8.81], [5.02, 12.38, 5.74], [12.8, 0.31, 14.79], [1.51, 13.9, 5.83], [4.92, 0.94, 5.47], [10.7, 0.57, 0.98], [11.15, 3.76, 8.9], [2.17, 9.96, 6.45], [5.29, 0.22, 7.68], [11.85, 5.62, 10.11], [3.74, 8.05, 2.97], [5.47, 12.81, 7.96], [2.85, 9.79, 8.73], [12.46, 10.53, 11.43], [4.75, 10.15, 2.9], [0.84, 9.37, 9.94]], "Te": [[4.43, 7.79, 9.03], [1.66, 8.36, 12.1], [14.05, 4.85, 11.16], [2.89, 7.69, 5.38], [11.05, 12.57, 12.12], [5.16, 14.23, 14.61], [11.49, 1.79, 5.54], [10.13, 2.91, 1.51], [10.7, 14.22, 3.17], [1.96, 8.3, 1.2], [9.3, 5.85, 3.37], [6.76, 3.31, 13.79], [14.39, 13.8, 1.3], [14.02, 0.56, 11.09], [7.72, 14.33, 10.45], [9.75, 5.71, 11.5], [13.84, 5.2, 5.74], [10.25, 2.21, 10.69], [2.46, 1.11, 4.69], [13.96, 13.48, 5.21], [9.21, 13.19, 6.68], [13.56, 9.02, 0.38], [2.06, 13.26, 12.79], [2.75, 11.73, 2.81], [4.33, 0.67, 11.29], [3.72, 2.77, 1.72], [8.82, 9.71, 13.19], [8.77, 8.51, 6.95], [8.89, 14.62, 14.33], [5.98, 10.19, 5.13], [13.9, 2.59, 14.55], [3.73, 3.47, 8.43], [5.39, 6.27, 2.27], [6.06, 14.04, 4.13], [1.36, 14.51, 8.31], [6.6, 2.8, 4.94]]}}, "density": {"method": "The volume that VASP's r²SCAN+rVV10 gave after the learned potential's quench.", "known_error": "It was about 4% under the measured density in 32 chalcogenide glasses and films.", "g_per_cm3": 5.16}, "thermal_conductivity": {"method": "Calculated by the harmonic theory of Allen and Feldman, in r²SCAN+rVV10 without spin, by our plane-wave PAW DFT code. That relaxed the cell's atoms again at its volume, to 0.003 eV/Å, and found its force constants by perturbation theory, at 300 eV and Γ. They were interpolated to 4×4×4 wavevectors, with the long-ranged forces of the Born charges. A mode's diffusivity sums its couplings to the others by the heat flux, and we gave that sum's delta function a Gaussian's standard deviation of 0.35 meV, which is four spacings of the lower half of the modes. The modes have Bose–Einstein statistics, and the structure is frozen at every temperature. Anharmonicity, the long free paths of sound waves, any electrons' heat and a film's interfaces are left out.", "known_error": "It usually reads low, and it failed its check on changes. For about 35 chalcogenide glasses and films at room temperature, it gave a median of about 0.75 of the measured value, and 0.6 to 1.15 for eight in ten. Most bulk selenides read about 0.7, as did Ge₂Sb₂Te₅, the best-measured film, while one laboratory's films and two Te-rich glasses mostly read high. It followed the changes among bulk Ge–Ga–Se glasses, but among like tellurides it did worse than assuming none. Other temperatures are unchecked, and many such glasses soften or crystallise below 600 K.", "at_300_k_w_per_m_k": 0.123, "along_x_y_and_z_at_300_k_w_per_m_k": [0.122, 0.121, 0.124], "by_temperature_w_per_m_k": {"100 K": 0.116, "150 K": 0.12, "200 K": 0.121, "250 K": 0.122, "300 K": 0.123, "400 K": 0.123, "500 K": 0.123, "600 K": 0.124}}, "dielectric_response": {"method": "Perturbation theory in r²SCAN+rVV10 by our DFT code, on one shifted k-point, with the ions' part from the harmonic modes at Γ. One soft mode can dominate that part in a cell.", "known_error": "These weren't checked against measurements, and defect levels in a quenched cell's gap can inflate them. In 99 chalcogenide cells the electronic constant was a median 6% above that of a method in VASP, and the static one 9%. In this cell, the program warned that the k-points may be too few for this response.", "electronic_dielectric_constant": 15.3, "static_dielectric_constant": 22.9, "mean_born_charges_e": {"Sb": 0.96, "Si": 0.92, "Te": -1.64}}, "run_times": ["r²SCAN+rVV10 relaxation, perturbation theory with a field and Allen–Feldman sums in our DFT code (98 atoms): 969 s on 16 vCPUs (AMD EPYC)."]}